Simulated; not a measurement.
{"formula": "Ba5O4(OH)2", "space_group": "P-3m1", "property": "effective masses", "method": {"name": "r²SCAN+rVV10 without spin–orbit coupling or phonons, as the bare bands' conductivity masses, averaged over each edge's carriers at 300 K", "program": "The DFT code and BoltzTraP2 26.3.1", "known_error": "We have no test on bands as narrow as its holes', whose masses depend strongly on the functional, and whose real carriers often hop as small polarons, while in our tests the electrons' masses of 12 semiconductors were 8% off HSE06's."}, "notes": ["A carrier's mass is the harmonic mean over directions.", "The distance to the next band is the least at one k-point, among the states within 0.1 eV of the edge.", "Values are capped at 50 mₑ. A heavier mass is only rough, and the interpolation's noise can make it far too light.", "The remaining notes are on the crystal's structure and ground state.", "The gap in r²SCAN+rVV10 is typically 20 to 30% too narrow, by our tests."], "values": {"electron_mass_mₑ": 0.84, "electron_masses_by_direction_mₑ": {"in the ab plane": 0.59, "along c": 6.8}, "electron_density_of_states_mass_mₑ": 2.0, "effective_density_of_conduction_states_at_300_K_per_cm3": 7.3e+19, "conduction_bottom_at": "M", "distance_to_the_next_conduction_band_eV": 0.56, "hole_mass_mₑ": 3.6, "hole_masses_by_direction_mₑ": {"in the ab plane": 2.4, "along c": "over 50"}, "hole_density_of_states_mass_mₑ": 6.8, "effective_density_of_valence_states_at_300_K_per_cm3": 4.4e+20, "valence_top_at": "M", "distance_to_the_next_valence_band_eV": 0.15}, "structure": {"cell": {"a": 3.951, "c": 18.144}, "sites": [["Ba", "1a", 0, 0, 0], ["Ba", "2d", "1/3", "2/3", 0.1736], ["Ba", "2d", "1/3", "2/3", 0.6521], ["O", "2c", 0, 0, 0.2604], ["O", "2d", "1/3", "2/3", 0.4223], ["O", "2d", "1/3", "2/3", 0.9132], ["H", "2d", "1/3", "2/3", 0.4754]], "relaxed_in": "r²SCAN+rVV10", "starting_structure": "a calculated one, made by putting other elements into a structure from the Materials Project or the Crystallography Open Database and relaxing it with the learned potential PET-OMat"}, "ground_state": {"method": "r²SCAN+rVV10", "program": "dft", "energy_above_hull_meV_per_atom": 46, "magnetic_order": "none"}, "notes_on_the_results": {"notes": ["Holes, whose edge lies at M: 2.38 mₑ in the ab plane and 17000 along c, with a harmonic mean of 3.57. Their density-of-states mass, with all bands and valleys, is 6.79 mₑ. At the edge's own wavevector, the next band lies 0.21 eV lower. Among the states within 0.1 eV of the edge, that vertical distance falls to about 0.15 eV."]}, "run_times": {"this_property": ["r²SCAN+rVV10 single point with band energies, 2 runs (13 atoms, 36 k-points): 6 s (bands at 1 k-point) and 10 s (bands at 38 k-points) on 4 vCPUs (Intel Xeon).", "r²SCAN+rVV10 single point with band energies, 4 runs (13 atoms, 36 k-points): from 6 s (bands at 100 k-points) to 10 s (bands at 320 k-points) on 16 vCPUs (Intel Xeon), summing to 32 s.", "BoltzTraP2, band interpolation and Boltzmann transport (13 atoms, 6 bands, 250 irreducible k-points): 6 s on 4 vCPUs (AMD EPYC).", "Together these used 10 vCPU-minutes."]}}